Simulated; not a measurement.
{"formula": "SrZn2P2", "space_group": "P-3m1", "property": "band gap", "method": {"name": "HSE06, without phonons or spin–orbit coupling, but for the values that name the coupling", "program": "dft", "known_error": "In our tests on 150 semiconductors to which it gave 1 to 4 eV, HSE06 missed the measured gap by 0.3 eV on average, and was up to about 1 eV too narrow in ionic ones."}, "structure": {"cell": {"a": 4.08, "c": 7.101}, "sites": [["Sr", "1a", 0, 0, 0], ["Zn", "2d", "1/3", "2/3", 0.3708], ["P", "2d", "1/3", "2/3", 0.7243]], "relaxed_in": "r²SCAN", "starting_structure": "a calculated one from the Materials Project"}, "values": {"band_gap_eV": 1.47, "gap_type": "indirect", "valence_top_at": "Γ", "conduction_bottom_at": "M", "least_direct_gap_eV": 1.79, "least_direct_gap_at": "Γ", "band_gap_with_spin_orbit_eV": 1.46}, "measured": ["The measured least direct gap is 1.81 eV, at 298 K, by photoluminescence, on a film (Pike et al., Chemistry of Materials, 2025).", "The measured optical gap is 1.7 eV, an indirect gap, at an unstated temperature, from a diffuse-reflectance Tauc plot, on a powder, taken here to be of the form with space group P-3m1 (Katsube and Nose, High Temperature Materials and Processes, 2022).", "A measured gap includes the effects of vibrations and of spin–orbit coupling, which usually narrow it, and an optical one is lower again by the exciton's binding. Where the gap is indirect, a value that isn't said to be direct or indirect may be the lowest direct gap.", "A measured optical gap includes the effect of vibrations, which usually narrow it, by as much as 1 eV in the widest gaps. The exciton's binding lowers it too, and only some calculations include that. It can lie above a calculated one where the gap is indirect or forbidden, or where it is read from a Tauc plot, which depends on the kind of transition that is assumed.", "Measured: band gap 1.7 eV (powder, diffuse reflectance).", "Measured: smallest direct gap 1.89 eV (powder, diffuse reflectance)."], "ground_state": {"method": "r²SCAN", "program": "dft", "energy_above_hull_meV_per_atom": 0, "band_gap_eV": 1.09, "magnetic_order": "none"}, "notes_on_the_results": {"notes": ["The gap with spin–orbit coupling is HSE06's, less the 0.01 eV that the coupling takes from the gap in r²SCAN on this structure."]}, "run_times": {"this_property": ["HSE06 single point with band energies (5 atoms, 196 k-points, bands at 1 k-point): 11 s on 16 vCPUs (AMD EPYC).", "r²SCAN+SOC single point with band energies (5 atoms, 144 k-points, with a search for the band edges): 26 s on 16 vCPUs (AMD EPYC).", "Together these used 9.9 vCPU-minutes.", "Of these, the runs added for a study of the band edges with spin–orbit coupling used 6.9 vCPU-minutes."]}}